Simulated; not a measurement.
{"formula": "Ca3BiP", "space_group": "Pm-3m", "property": "refractive index and optical absorption", "method": {"name": "r²SCAN+rVV10 by independent particles, moved to HSE06's gap, without excitons, local fields, phonons or spin–orbit coupling", "program": "dft", "known_error": "In our test on PbTe, whose gap spin–orbit coupling nearly closes, this method falsely made it a solar cell of 28% efficiency."}, "notes": ["The onsets share the error of HSE06's gap. In our tests on 56 compounds of Tl, Pb or Bi, HSE06 without spin–orbit coupling missed the measured gap by 0.5 eV on average, and was usually too wide.", "The remaining notes are on the crystal's structure and ground state.", "The ground state's two gaps alone don't show whether spin–orbit coupling has inverted the bands.", "Without spin–orbit coupling, the gap in r²SCAN+rVV10 of a compound of Pb, Bi or Po can be far wider than the real one, as it is in PbTe and Bi₂Te₃.", "With spin–orbit coupling a gap in r²SCAN+rVV10 is usually too narrow, unless the bands are inverted, so it needn't be nearer the real one than the gap without."], "caution": "Some of these results are doubtful; see the notes after them.", "values": {"refractive_index_at_long_wavelengths": 3.5, "electronic_permittivity": 12.3, "refractive_index_at_589_nm": 3.68, "abbe_number": null, "onset_of_direct_absorption_at_1_per_μm_eV": 0.73, "onset_above_band_gap_eV": 0.11, "onset_of_direct_absorption_at_10_per_μm_eV": 1.32, "direct_absorption_at_589_nm_per_μm": 28, "efficiency_of_an_ideal_solar_cell_0.5_μm_thick_by_direct_absorption_percent": 18.8}, "structure": {"cell": {"a": 5.386}, "sites": [["Ca", "3c", 0, 0.5, 0.5], ["Bi", "1a", 0, 0, 0], ["P", "1b", 0.5, 0.5, 0.5]], "relaxed_in": "r²SCAN+rVV10", "starting_structure": "a calculated one from the Materials Project"}, "ground_state": {"method": "r²SCAN+rVV10", "program": "dft", "energy_above_hull_meV_per_atom": 81, "magnetic_order": "none"}, "notes_on_the_results": {"notes": ["Spin–orbit coupling takes much of HSE06's gap, so this spectrum, which lacks it, may be far from the real one.", "Every transition is moved down by 0.02 eV, which makes the least direct gap 0.62 eV, as in HSE06. That is also its band gap.", "The transition across r²SCAN+rVV10's least direct gap, at Γ, is allowed: its Kane energy 2|p|²/m is 9.28 eV, as a mean over polarisations. That is summed over the 3 transitions within about 0.03 eV of the lowest.", "Up to 8 eV, the mean ε₂, smoothed by 0.1 eV, has peaks of 17 at 2.8 eV, 15 at 3.4 eV, 4.5 at 5.9 eV and 3.3 at 7.4 eV.", "Light of 589 nm lies above the direct gap, so the index there is the real part of a complex one, which we haven't tested and which can change fast with the wavelength. The index rises by 0.0312 from 656 to 486 nm, for an Abbe number of 85.8, which doesn't count, since the crystal absorbs at or near those wavelengths.", "Sunlight (AM1.5G) offers 61.5 mA/cm² above the band gap of 0.62 eV, of which a film 500 nm thick on a mirror, with no reflection at its front, absorbs 58.4. With only the radiative loss of a perfect absorber with that gap, a film's efficiency would be 18.8%.", "Spin–orbit coupling, which is left out, narrows the least direct gap by 0.46 eV, and may move the onsets by as much. A solar cell's efficiency could be far from this one.", "Spin–orbit coupling may invert these bands, which would make this spectrum's edge false.", "The remaining notes are on the crystal's structure and ground state.", "The crystal lies 81 meV per atom above another structure of this formula, one from OQMD in space group Pnma."]}, "run_times": {"this_property": ["HSE06 single point (5 atoms, 5×5×5 k-mesh): 9 s on 16 vCPUs (AMD EPYC).", "r²SCAN+rVV10 single point with independent-particle optics, 2 runs (5 atoms, 256 k-points): 9 s (1 k-point for the optics, 24 empty bands) and 55 s (43 empty bands, k·p interpolation between the k-points) on 4 vCPUs (AMD EPYC).", "Together these used 6.7 vCPU-minutes."]}}